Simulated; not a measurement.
{"formula": "WO2Cl2", "space_group": "Pmc2_1", "property": "point defect", "of": {"defect": "S on Cl's site"}, "method": {"name": "r²SCAN+rVV10 supercell at one k-point, searched from several starting structures in PBEsol, relaxed in VASP, given its energies by single points in our DFT code, corrected for its size, and set against HSE06's band edges", "program": "VASP 6.6.1 for the supercells' structures, with our DFT code for their energies, our DFT code for the band edges and the permittivity, and pydefect 0.10.1 for the correction", "known_error": "Twenty-four acceptors' levels were 0.26 eV from measured ones on average, and mostly too deep; formation energies were 0.5 eV off for Schottky and Frenkel pairs, nearly all in halides, and a like calculation of neutral oxygen vacancies was 0.8 eV off. All those tests but the oxygen vacancies' had VASP's energies for the supercells, and not our DFT code's. The cells weren't relaxed again in our DFT code, which would usually change the energies only slightly. A capture's relaxation and emission peak are more sensitive to that."}, "notes": ["Charges from +3 to −1 were calculated, in a supercell of 50 atoms whose images lie 10.9 Å apart. There, at one mean-value k-point, away from Γ, VASP relaxed 16 defect structures with PBEsol, and then, with r²SCAN+rVV10, the best at each charge that the defect held. A relaxation stops, often at its first step in the second functional, once it is predicted to gain under 4 meV more in the first or 8 meV in the second, and that gain is counted. One that runs out of steps may have up to 50 meV left. The size correction (after Kumagai and Oba) uses a static permittivity of 3.9 to 8.9 by axis.", "No charge more positive than +3 was calculated, though it may reach one, so a level may be missing, and the formation energy too high. Only the nearest neighbours are listed, so longer bonds may be left out. In such a compound of W, HSE06's gap may be too wide as well as too narrow, and the levels' depths err with it. The edges' error also passes into the formation energies of charged states, and of those with a shallow or localised carrier.", "The remaining notes are on the crystal's structure and ground state.", "The gap in r²SCAN+rVV10 is typically 20 to 30% too narrow, by our tests."], "caution": "Some of these results are doubtful; see the notes after them.", "values": {"host_band_gap_eV": 3.2, "stable_charges": [3, 1, -1], "further_charges_may_be_stable": true, "transition_levels": [{"charges": "+3/+1", "above_valence_band_eV": null, "below_conduction_band_eV": null}, {"charges": "+1/-1", "above_valence_band_eV": 2.05, "below_conduction_band_eV": 1.15}], "formation_energy_with_fermi_level_at_valence_band_top_eV": {"+3": null, "+2": null, "+1": 0.02, "0": 2.1, "-1": 4.11}, "formation_energy_with_fermi_level_in_mid_gap_eV": null, "growth_for_these_energies": {"chemical_potentials_from_elements_at_0_K_eV": {"S": -0.52, "Cl": -1.09}, "in_equilibrium_with": ["solid WOCl₄ from the Materials Project", "solid W₁₇O₄₇ from the Materials Project", "solid WS₂ from the Materials Project"]}, "capture_of_a_carrier": {"charge_before": -1, "captures": "hole", "zero_phonon_line_eV": 2.02, "relaxation_energy_eV": 0.83, "mean_phonon_energy_meV": 53, "huang_rhys_factor": 15.6, "classical_barrier_to_nonradiative_capture_eV": 0.43, "emission_peak_if_radiative_eV": 1.19, "emission_width_at_300_K_eV": 0.56}}, "structure": {"cell": {"a": 7.978, "b": 3.865, "c": 7.623}, "sites": [["W", "2a", 0, 0.0554, 0], ["O", "2a", 0, 0.0071, 0.2308], ["O", "2a", 0, 0.4925, 0.483], ["Cl", "4c", 0.2838, 0.0165, 0.4664]], "relaxed_in": "r²SCAN+rVV10", "starting_structure": "a calculated one from the Materials Project"}, "ground_state": {"method": "r²SCAN+rVV10", "program": "our DFT code", "energy_above_hull_meV_per_atom": 17, "magnetic_order": "none"}, "notes_on_the_results": {"notes": ["Aligned by the mean electrostatic potential, HSE06's valence-band top lies 0.54 eV below r²SCAN+rVV10's, and its conduction-band bottom 0.24 eV above r²SCAN+rVV10's, whose gap is 2.41 eV with the supercell's settings. These values leave out spin–orbit coupling, which narrows the ground state's gap by 0.07 eV. Unless it is said below, a deep level stays put while those edges move, so its depth changes by that edge's shift.", "The formation energies and levels are from single points in our DFT code with r²SCAN+rVV10, at the same k-point, on the structures that VASP relaxed: the perfect cell's and the defect's at charges of +3, +2, +1, 0 and −1. The elements' energies are our DFT code's too, as the chemical potentials are. The structures, the spins, the orbitals that decide which states count and the relaxation that follows a capture are VASP's. So are r²SCAN's own gap and band edges above, and the energy by which the perfect crystal traps a carrier, which therefore compares only roughly with the energies here.", "The level (+1/−1) takes more than one electron at once, but there the charge 0 lies 0.03 eV higher, so near that a negative U isn't shown.", "At a charge of −1, it has 1 W at 2.15 Å, where Cl had 1 W at 2.30 Å. At a charge of +1, it has 1 Cl at 2.05 Å and 1 W at 2.46 Å, where Cl had 1 W at 2.30 Å, and lies 0.6 Å off the site, and one Cl atom has moved 1.2 Å towards the defect's site. At a charge of +3, it has 2 O at 1.63 Å and 1 W at 2.34 Å, where Cl had 1 W at 2.30 Å, and lies 1.5 Å off the site.", "By these energies the crystal can't form from Cl₂ and O₂ at 1000 K and 1 bar (−1.20 eV for Cl and −1.10 eV for O), so the growth that needs the least of those gases is taken, whether or not it is the best.", "At a charge of −1 the defect can capture a hole from the valence-band top, which frees 2.02 eV. The atoms then move, by 4.0 amu^½ Å in mass-weighted distance, and give 0.83 eV to phonons, so the emission peaks at 1.19 eV. Of that relaxation, 0.19 eV is the correction for the cell's size, mostly for the ions' polarisation beyond it. The motion and its forces are only those within the cell. By the forces that set off that motion, the phonons' mean energy is 53 meV, and so the Huang–Rhys factor is 16. That makes the band 0.49 eV wide at half its height in the cold, and 0.56 eV at 300 K. The two states' parabolas cross 0.43 eV up, which is the classical barrier to capture without light. Any error in HSE06's gap passes into these energies. This capture is at the level (0/−1), 2.02 eV above the valence-band top and 1.18 eV below the conduction-band bottom. That isn't among the levels above, since the state at a charge of 0 misses being stable by 0.03 eV where it comes nearest. In that state, with one unpaired electron and 70% of the atoms' spin on one S, it has 1 W at 2.33 Å and 1 O at 2.84 Å, where Cl had 1 W at 2.30 Å and 1 O at 2.92 Å. Stiff modes rule the phonons' mean energy, so the Huang–Rhys factor is a lower bound. The hole is taken from its band's edge, though by this method it first traps itself in this crystal, by 0.69 eV, which would lower the zero-phonon line by as much. In our tests in GaN, this method's emission peaks were 0.15 to 0.9 eV too low.", "At a charge of +3 and +1 at least one starting structure didn't settle, or rearranged the whole cell, and is left out.", "With the Fermi level near enough to the valence-band top its energy is below zero, so it would form until it had pushed the Fermi level back.", "At a charge of +1 this S may be lower if it bonds to a chalcogen atom of the host's, which the search didn't try at that charge. So the values that this is likeliest to change aren't given, and the others are for the structures that were found.", "At one or more charges, the potentials at the distant atoms, on which the correction for the supercell's size is aligned, disagree among themselves. So that correction is unusually uncertain there, and the values that it's likeliest to spoil aren't given.", "With two or more holes, this defect may have a lower structure than the search found, since the atoms around it can then bond or move in more ways than were tried. So the values that this is likeliest to change aren't given, and the others are for the structures that were found.", "The remaining notes are on the crystal's structure and ground state.", "The crystal lies 17 meV per atom above another structure of this formula, one from our own calculations in space group Cc."]}, "run_times": {"this_property": ["Our DFT code, r²SCAN single point, 2 runs (10 atoms): 11 s (40 k-points) and 18 s (160 k-points) on 4 vCPUs (AMD EPYC).", "Our DFT code, r²SCAN single point with band energies, 2 runs (10 atoms, 40 k-points): 12 s (bands at 20 k-points) and 24 s (bands at 69 k-points) on 4 vCPUs (AMD EPYC).", "Our DFT code, HSE06 single point with band energies (10 atoms, 54 k-points, bands at 4 k-points): 63 s on 16 vCPUs (AMD EPYC).", "Our DFT code, r²SCAN single point with band energies (10 atoms, 108 k-points, bands at 4 k-points): 10 s on 4 vCPUs (AMD EPYC).", "Our DFT code, r²SCAN DFPT Γ-point phonons, permittivity and Born charges with their ground state (10 atoms, 72 k-points, further k-points of its own for the field's response): 33 s on 16 vCPUs (AMD EPYC).", "pydefect, finite-size charge corrections, 18 runs: 2 to 4 s each on 4 vCPUs (AMD EPYC), summing to 46 s.", "Our DFT code, r²SCAN+rVV10 single point, 6 runs (50 atoms, 1 k-point): from 23 s (charged cell) to 8.7 min (spin-polarised, charged cell) on 4 vCPUs (Intel Xeon), summing to 13 min.", "Our DFT code, r²SCAN+rVV10 single point with band energies (10 atoms, 108 k-points, bands at 4 k-points): 39 s on 4 vCPUs (Intel Xeon).", "Its runs, timed or not, include those on the perfect crystal, and any on an element, but not those behind its hull of competing phases."]}}